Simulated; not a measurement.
{"series": "interstitial H in a stack of HfO₂/SiO₂ on Si(110), by its depth at interface 3, the second interface of SiO₂ with HfO₂", "what_changes": "its depth, and with it the local bonds and strain, and the potential of any built-in field, which in a glass is an accident of this small cell", "about": "These values are gathered from the members' own records, and the series may have further members that aren't given here. A pair of members is compared in the methods that have both. The methods disagree on it if two put it in opposite orders, each by more than any stated margin, and it's otherwise too close to tell if one is within that margin. Signs are counted likewise. A percentage is null where the mean size is within the margin. Agreement between methods doesn't show that they're right.", "quantities": [{"quantity": "the formation energy of charge +1, in eV, with atoms exchanged with their elements and the Fermi level at the valence edge of Si"}, {"quantity": "the level +1/−1, in eV over the valence edge of Si", "methods_and_checks": ["Plane-wave PAW DFT, with waves that fade out about a cutoff of 510 eV and end at 561, the one k-point (¼, ¼, ¼) and 0.01 eV of Gaussian smearing. The meta-GGA r²SCAN and the screened hybrid HSE06 each relaxed all the atoms, at a fixed lattice. Each cell is a periodic stack of 200 to 350 atoms or so, and a charge's images are corrected for in a model of layered dielectrics. Each charge has the lowest form that a search found near that site with the charge kept at the defect. Where a level lies outside the stack's gap, one of its charges is only metastable, and may lie several eV over a form that gives its carrier to the bands. A layer's band edges are calculated apart, in the same functional on a k-mesh, and lined up by the potential at its inner atoms. They are the bulk material's, and lack a thin layer's confinement, though a monolayer's are those of the lone sheet. A crystal's have r²SCAN's shift from spin–orbit coupling, which nothing else has, and a glass's lie in the tails of its bands. Against 10 measured levels of dangling bonds at Si and SiC under SiO₂, HSE06 was 0.58 eV off on average (28% of the gap). That failed our check, as it did no better between like cases than predicting no change. On Si its +1/0 levels were on average 0.31 eV too low (28%), and its 0/−1 levels 0.13 eV too high (12%). On SiC those of a C adatom over a second-layer C, which may not be the measured centre, were 2.01 eV too high (62%). Against 46 measured levels of main-group defects in bulk crystals, placed in the middle of such stacks' channels, HSE06 gave a value for 43, and was 0.13 eV off on average (7% of the gap). That missed our marks, but beat predicting no change between like cases. Against 24 measured levels of transition metals placed likewise, HSE06 was 0.18 eV off on average (13% of the gap). That passed our check. Against 9 measured levels in insulators, which are less surely assigned, HSE06 gave a value for 7, and was 0.54 eV off on average (8% of the insulator's calculated gap), mostly too low. That missed our marks, but beat predicting no change between like cases. Against 36 measured valence offsets at insulators, HSE06 was 0.73 eV off on average (36% of their size), mostly too low. That missed our marks, but beat predicting no change between like cases. HSE06's isotropic hyperfine couplings were a median of 22% from 9 measured ones. That missed our marks, but beat predicting no change between like cases."], "members": [{"member": "in charge +1, 5.2 Å into the amorphous HfO₂ from interface 3, the second interface of SiO₂ with HfO₂; in charge −1, 3.7 Å into the amorphous HfO₂ from interface 3, the second interface of SiO₂ with HfO₂ (started beside O244)", "note": "Its own record counts from the other face of Si, whose edge differs by -0.04 eV in HSE06.", "HSE06": 0.57, "HISS": 0.73, "TASK": 0.41, "r²SCAN": 0.28}, {"member": "in charge +1, 2.4 Å into the amorphous HfO₂ from interface 3, the second interface of SiO₂ with HfO₂; in charge −1, 3.7 Å into the amorphous HfO₂ from interface 3, the second interface of SiO₂ with HfO₂ (started beside O157)", "note": "In charge 0 the atoms ended in different forms in HSE06 and r²SCAN, so part of their difference is one of structure.", "HSE06": 0.97, "HISS": 1.16, "TASK": 0.62, "r²SCAN": 0.61}, {"member": "in charge +1, 2.4 Å into the amorphous HfO₂ from interface 3, the second interface of SiO₂ with HfO₂; in charge −1, 2.3 Å into the amorphous HfO₂ from interface 3, the second interface of SiO₂ with HfO₂ (started beside O257)", "HSE06": 1.46, "HISS": 1.7, "TASK": 1.08, "r²SCAN": 1.11}, {"member": "in charge +1, 1.0 Å into the amorphous HfO₂ from interface 3, the second interface of SiO₂ with HfO₂; in charge −1, 1.6 Å into the amorphous HfO₂ from interface 3, the second interface of SiO₂ with HfO₂ (started beside O229)", "HSE06": 1.27, "HISS": 1.51, "TASK": 1.0, "r²SCAN": 0.92}, {"member": "in charge +1, 1.2 Å into the amorphous HfO₂ from interface 3, the second interface of SiO₂ with HfO₂; in charge −1, 0.3 Å into the amorphous HfO₂ from interface 3, the second interface of SiO₂ with HfO₂ (started beside O271)", "note": "In charge 0 the atoms ended in different forms in HSE06 and r²SCAN, so part of their difference is one of structure.", "HSE06": 1.07, "HISS": 1.25, "TASK": 0.69, "r²SCAN": 0.75}, {"member": "in charge +1, 0.2 Å into the amorphous SiO₂ from interface 3, the second interface of SiO₂ with HfO₂; in charge −1, 0.6 Å into the amorphous SiO₂ from interface 3, the second interface of SiO₂ with HfO₂ (started beside O154)", "HSE06": 1.1, "HISS": 1.32, "TASK": 0.75, "r²SCAN": 0.74}, {"member": "in charge +1, 1.5 Å into the amorphous SiO₂ from interface 3, the second interface of SiO₂ with HfO₂; in charge −1, 2.3 Å into the amorphous SiO₂ from interface 3, the second interface of SiO₂ with HfO₂ (started beside O143)", "note": "In charge 0 the atoms ended in different forms in HSE06 and r²SCAN, so part of their difference is one of structure. In HSE06's charge 0 and −1 one of the stack's own H atoms has left its bond (Si12–H120) to form H₂, which makes another defect. Its energy and levels include that reaction.", "HSE06": 0.86, "HISS": 1.13, "TASK": 0.33, "r²SCAN": 0.52}, {"member": "in charge +1, 1.5 Å into the amorphous SiO₂ from interface 4, the lower (110) face of Si under SiO₂; in charge −1, 0.6 Å into the amorphous SiO₂ from interface 3, the second interface of SiO₂ with HfO₂ (started beside O266)", "note": "In HSE06's charge 0 the H is no atom or hydride, but still a proton on an anion, and each electron beyond charge +1 lies on the stack's own atoms beside it. In a cell of twice the area, charge 0 didn't stay at the defect or gave no result, so it may be bound only by the small cell.", "HSE06": 0.92, "HISS": 1.12, "TASK": 0.54, "r²SCAN": 0.56}], "agreement": {"margin": 0.05, "HISS against HSE06": {"on_each_member's_sign": {"agree": 8, "disagree": 0}, "on_each_pair's_order": {"agree": 24, "disagree": 0, "too_close_to_tell": 4}, "mean_difference": 0.212, "mean_absolute_difference_as_percent_of_the_mean_size": 20.7, "mean_absolute_difference_in_changes_between_members_as_percent_of_their_mean_size": 13.9}, "TASK against HSE06": {"on_each_member's_sign": {"agree": 8, "disagree": 0}, "on_each_pair's_order": {"agree": 25, "disagree": 1, "too_close_to_tell": 2}, "mean_difference": -0.35, "mean_absolute_difference_as_percent_of_the_mean_size": 34.1, "mean_absolute_difference_in_changes_between_members_as_percent_of_their_mean_size": 36.5}, "r²SCAN against HSE06": {"on_each_member's_sign": {"agree": 8, "disagree": 0}, "on_each_pair's_order": {"agree": 25, "disagree": 0, "too_close_to_tell": 3}, "mean_difference": -0.341, "mean_absolute_difference_as_percent_of_the_mean_size": 33.2, "mean_absolute_difference_in_changes_between_members_as_percent_of_their_mean_size": 8.4}}}, {"quantity": "the formation energy of charge −1, in eV, with atoms exchanged with their elements and the Fermi level at the valence edge of Si"}, {"quantity": "the formation energy of charge 0, in eV, with atoms exchanged with their elements"}, {"quantity": "the level +1/0, in eV over the valence edge of Si", "methods_and_checks": ["Plane-wave PAW DFT, with waves that fade out about a cutoff of 510 eV and end at 561, the one k-point (¼, ¼, ¼) and 0.01 eV of Gaussian smearing. The meta-GGA r²SCAN and the screened hybrid HSE06 each relaxed all the atoms, at a fixed lattice. Each cell is a periodic stack of 200 to 350 atoms or so, and a charge's images are corrected for in a model of layered dielectrics. Each charge has the lowest form that a search found near that site with the charge kept at the defect. Where a level lies outside the stack's gap, one of its charges is only metastable, and may lie several eV over a form that gives its carrier to the bands. A layer's band edges are calculated apart, in the same functional on a k-mesh, and lined up by the potential at its inner atoms. They are the bulk material's, and lack a thin layer's confinement, though a monolayer's are those of the lone sheet. A crystal's have r²SCAN's shift from spin–orbit coupling, which nothing else has, and a glass's lie in the tails of its bands. Against 10 measured levels of dangling bonds at Si and SiC under SiO₂, HSE06 was 0.58 eV off on average (28% of the gap). That failed our check, as it did no better between like cases than predicting no change. On Si its +1/0 levels were on average 0.31 eV too low (28%), and its 0/−1 levels 0.13 eV too high (12%). On SiC those of a C adatom over a second-layer C, which may not be the measured centre, were 2.01 eV too high (62%). Against 46 measured levels of main-group defects in bulk crystals, placed in the middle of such stacks' channels, HSE06 gave a value for 43, and was 0.13 eV off on average (7% of the gap). That missed our marks, but beat predicting no change between like cases. Against 24 measured levels of transition metals placed likewise, HSE06 was 0.18 eV off on average (13% of the gap). That passed our check. Against 9 measured levels in insulators, which are less surely assigned, HSE06 gave a value for 7, and was 0.54 eV off on average (8% of the insulator's calculated gap), mostly too low. That missed our marks, but beat predicting no change between like cases. Against 36 measured valence offsets at insulators, HSE06 was 0.73 eV off on average (36% of their size), mostly too low. That missed our marks, but beat predicting no change between like cases. HSE06's isotropic hyperfine couplings were a median of 22% from 9 measured ones. That missed our marks, but beat predicting no change between like cases."], "members": [{"member": "in charge +1, 2.4 Å into the amorphous HfO₂ from interface 3, the second interface of SiO₂ with HfO₂; in charge 0, 1.7 Å into the amorphous HfO₂ from interface 3, the second interface of SiO₂ with HfO₂ (started beside O257)", "note": "In HSE06 these two charges are never the lowest together.", "HSE06": 3.58, "HISS": 3.83, "TASK": 3.28, "r²SCAN": 3.09}, {"member": "in charge +1, 1.0 Å into the amorphous HfO₂ from interface 3, the second interface of SiO₂ with HfO₂; in charge 0, 2.3 Å into the amorphous HfO₂ from interface 3, the second interface of SiO₂ with HfO₂ (started beside O229)", "note": "In HSE06 these two charges are never the lowest together.", "HSE06": 3.05, "HISS": 3.32, "TASK": 2.73, "r²SCAN": 2.53}, {"member": "in charge +1, 0.2 Å into the amorphous SiO₂ from interface 3, the second interface of SiO₂ with HfO₂; in charge 0, 0.1 Å into the amorphous SiO₂ from interface 3, the second interface of SiO₂ with HfO₂ (started beside O154)", "note": "In HSE06 these two charges are never the lowest together.", "HSE06": 2.44, "HISS": 2.61, "TASK": 2.18, "r²SCAN": 1.99}, {"member": "in charge +1, 2.4 Å into the amorphous HfO₂ from interface 3, the second interface of SiO₂ with HfO₂; in charge 0, 2.7 Å into the amorphous SiO₂ from interface 3, the second interface of SiO₂ with HfO₂ (started beside O157)", "note": "In HSE06 these two charges are never the lowest together. In charge 0 the atoms ended in different forms in HSE06 and r²SCAN, so part of their difference is one of structure.", "HSE06": 3.44, "HISS": 3.7, "TASK": 2.83, "r²SCAN": 3.05}, {"member": "in charge +1, 1.2 Å into the amorphous HfO₂ from interface 3, the second interface of SiO₂ with HfO₂; in charge 0, 2.7 Å into the amorphous SiO₂ from interface 3, the second interface of SiO₂ with HfO₂ (started beside O271)", "note": "In HSE06 these two charges are never the lowest together. In charge 0 the atoms ended in different forms in HSE06 and r²SCAN, so part of their difference is one of structure.", "HSE06": 2.15, "HISS": 2.31, "TASK": 1.71, "r²SCAN": 1.85}, {"member": "in charge +1, 1.5 Å into the amorphous SiO₂ from interface 3, the second interface of SiO₂ with HfO₂; in charge 0, 2.7 Å into the amorphous SiO₂ from interface 4, the lower (110) face of Si under SiO₂ (started beside O143)", "note": "In HSE06 these two charges are never the lowest together. In charge 0 the atoms ended in different forms in HSE06 and r²SCAN, so part of their difference is one of structure. In HSE06's charge 0 and −1 one of the stack's own H atoms has left its bond (Si12–H120) to form H₂, which makes another defect. Its energy and levels include that reaction.", "HSE06": 0.88, "HISS": 1.1, "TASK": 0.09, "r²SCAN": 0.46}, {"member": "in charge +1, 1.5 Å into the amorphous SiO₂ from interface 4, the lower (110) face of Si under SiO₂; in charge 0, 1.7 Å into the amorphous SiO₂ from interface 4, the lower (110) face of Si under SiO₂ (started beside O266)", "note": "In HSE06 these two charges are never the lowest together. In HSE06's charge 0 the H is no atom or hydride, but still a proton on an anion, and each electron beyond charge +1 lies on the stack's own atoms beside it. In a cell of twice the area, charge 0 didn't stay at the defect or gave no result, so it may be bound only by the small cell.", "HSE06": 1.51, "HISS": 1.74, "TASK": 1.35, "r²SCAN": 1.18}], "agreement": {"margin": 0.05, "HISS against HSE06": {"on_each_member's_sign": {"agree": 7, "disagree": 0}, "on_each_pair's_order": {"agree": 21, "disagree": 0}, "mean_difference": 0.223, "mean_absolute_difference_as_percent_of_the_mean_size": 9.1, "mean_absolute_difference_in_changes_between_members_as_percent_of_their_mean_size": 4.2}, "TASK against HSE06": {"on_each_member's_sign": {"agree": 7, "disagree": 0}, "on_each_pair's_order": {"agree": 21, "disagree": 0}, "mean_difference": -0.411, "mean_absolute_difference_as_percent_of_the_mean_size": 16.9, "mean_absolute_difference_in_changes_between_members_as_percent_of_their_mean_size": 21.2}, "r²SCAN against HSE06": {"on_each_member's_sign": {"agree": 7, "disagree": 0}, "on_each_pair's_order": {"agree": 20, "disagree": 0, "too_close_to_tell": 1}, "mean_difference": -0.414, "mean_absolute_difference_as_percent_of_the_mean_size": 17.0, "mean_absolute_difference_in_changes_between_members_as_percent_of_their_mean_size": 8.1}}}, {"quantity": "the level 0/−1, in eV over the valence edge of Si", "methods_and_checks": ["Plane-wave PAW DFT, with waves that fade out about a cutoff of 510 eV and end at 561, the one k-point (¼, ¼, ¼) and 0.01 eV of Gaussian smearing. The meta-GGA r²SCAN and the screened hybrid HSE06 each relaxed all the atoms, at a fixed lattice. Each cell is a periodic stack of 200 to 350 atoms or so, and a charge's images are corrected for in a model of layered dielectrics. Each charge has the lowest form that a search found near that site with the charge kept at the defect. Where a level lies outside the stack's gap, one of its charges is only metastable, and may lie several eV over a form that gives its carrier to the bands. A layer's band edges are calculated apart, in the same functional on a k-mesh, and lined up by the potential at its inner atoms. They are the bulk material's, and lack a thin layer's confinement, though a monolayer's are those of the lone sheet. A crystal's have r²SCAN's shift from spin–orbit coupling, which nothing else has, and a glass's lie in the tails of its bands. Against 10 measured levels of dangling bonds at Si and SiC under SiO₂, HSE06 was 0.58 eV off on average (28% of the gap). That failed our check, as it did no better between like cases than predicting no change. On Si its +1/0 levels were on average 0.31 eV too low (28%), and its 0/−1 levels 0.13 eV too high (12%). On SiC those of a C adatom over a second-layer C, which may not be the measured centre, were 2.01 eV too high (62%). Against 46 measured levels of main-group defects in bulk crystals, placed in the middle of such stacks' channels, HSE06 gave a value for 43, and was 0.13 eV off on average (7% of the gap). That missed our marks, but beat predicting no change between like cases. Against 24 measured levels of transition metals placed likewise, HSE06 was 0.18 eV off on average (13% of the gap). That passed our check. Against 9 measured levels in insulators, which are less surely assigned, HSE06 gave a value for 7, and was 0.54 eV off on average (8% of the insulator's calculated gap), mostly too low. That missed our marks, but beat predicting no change between like cases. Against 36 measured valence offsets at insulators, HSE06 was 0.73 eV off on average (36% of their size), mostly too low. That missed our marks, but beat predicting no change between like cases. HSE06's isotropic hyperfine couplings were a median of 22% from 9 measured ones. That missed our marks, but beat predicting no change between like cases."], "members": [{"member": "in charge 0, 1.7 Å into the amorphous HfO₂ from interface 3, the second interface of SiO₂ with HfO₂; in charge −1, 2.3 Å into the amorphous HfO₂ from interface 3, the second interface of SiO₂ with HfO₂ (started beside O257)", "note": "In HSE06 these two charges are never the lowest together.", "HSE06": -0.66, "HISS": -0.44, "TASK": -1.11, "r²SCAN": -0.87}, {"member": "in charge 0, 2.3 Å into the amorphous HfO₂ from interface 3, the second interface of SiO₂ with HfO₂; in charge −1, 1.6 Å into the amorphous HfO₂ from interface 3, the second interface of SiO₂ with HfO₂ (started beside O229)", "note": "In HSE06 these two charges are never the lowest together.", "HSE06": -0.51, "HISS": -0.29, "TASK": -0.72, "r²SCAN": -0.68}, {"member": "in charge 0, 2.7 Å into the amorphous SiO₂ from interface 3, the second interface of SiO₂ with HfO₂; in charge −1, 3.7 Å into the amorphous HfO₂ from interface 3, the second interface of SiO₂ with HfO₂ (started beside O157)", "note": "In HSE06 these two charges are never the lowest together. In charge 0 the atoms ended in different forms in HSE06 and r²SCAN, so part of their difference is one of structure.", "HSE06": -1.5, "HISS": -1.37, "TASK": -1.59, "r²SCAN": -1.84}, {"member": "in charge 0, 0.1 Å into the amorphous SiO₂ from interface 3, the second interface of SiO₂ with HfO₂; in charge −1, 0.6 Å into the amorphous SiO₂ from interface 3, the second interface of SiO₂ with HfO₂ (started beside O154)", "note": "In HSE06 these two charges are never the lowest together.", "HSE06": -0.24, "HISS": 0.03, "TASK": -0.68, "r²SCAN": -0.51}, {"member": "in charge 0, 2.7 Å into the amorphous SiO₂ from interface 3, the second interface of SiO₂ with HfO₂; in charge −1, 0.3 Å into the amorphous HfO₂ from interface 3, the second interface of SiO₂ with HfO₂ (started beside O271)", "note": "In HSE06 these two charges are never the lowest together. In charge 0 the atoms ended in different forms in HSE06 and r²SCAN, so part of their difference is one of structure.", "HSE06": -0.02, "HISS": 0.19, "TASK": -0.33, "r²SCAN": -0.35}, {"member": "in charge 0, 1.7 Å into the amorphous SiO₂ from interface 4, the lower (110) face of Si under SiO₂; in charge −1, 0.6 Å into the amorphous SiO₂ from interface 3, the second interface of SiO₂ with HfO₂ (started beside O266)", "note": "In HSE06 these two charges are never the lowest together. In HSE06's charge 0 the H is no atom or hydride, but still a proton on an anion, and each electron beyond charge +1 lies on the stack's own atoms beside it. In a cell of twice the area, charge 0 didn't stay at the defect or gave no result, so it may be bound only by the small cell.", "HSE06": 0.34, "HISS": 0.5, "TASK": -0.27, "r²SCAN": -0.06}, {"member": "in charge 0, 2.7 Å into the amorphous SiO₂ from interface 4, the lower (110) face of Si under SiO₂; in charge −1, 2.3 Å into the amorphous SiO₂ from interface 3, the second interface of SiO₂ with HfO₂ (started beside O143)", "note": "In HSE06 these two charges are never the lowest together. In charge 0 the atoms ended in different forms in HSE06 and r²SCAN, so part of their difference is one of structure. In HSE06's charge 0 and −1 one of the stack's own H atoms has left its bond (Si12–H120) to form H₂, which makes another defect. Its energy and levels include that reaction.", "HSE06": 0.83, "HISS": 1.17, "TASK": 0.56, "r²SCAN": 0.58}], "agreement": {"margin": 0.05, "HISS against HSE06": {"on_each_member's_sign": {"agree": 5, "disagree": 0, "too_close_to_tell": 2}, "on_each_pair's_order": {"agree": 21, "disagree": 0}, "mean_difference": 0.221, "mean_absolute_difference_as_percent_of_the_mean_size": 37.8, "mean_absolute_difference_in_changes_between_members_as_percent_of_their_mean_size": 9.1}, "TASK against HSE06": {"on_each_member's_sign": {"agree": 5, "disagree": 1, "too_close_to_tell": 1}, "on_each_pair's_order": {"agree": 20, "disagree": 0, "too_close_to_tell": 1}, "mean_difference": -0.34, "mean_absolute_difference_as_percent_of_the_mean_size": 58.0, "mean_absolute_difference_in_changes_between_members_as_percent_of_their_mean_size": 23.3}, "r²SCAN against HSE06": {"on_each_member's_sign": {"agree": 5, "disagree": 1, "too_close_to_tell": 1}, "on_each_pair's_order": {"agree": 21, "disagree": 0}, "mean_difference": -0.281, "mean_absolute_difference_as_percent_of_the_mean_size": 48.0, "mean_absolute_difference_in_changes_between_members_as_percent_of_their_mean_size": 10.9}}}]}